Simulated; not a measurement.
{"formula": "Rb2CuFe(CN)6", "space_group": "I4/mmm", "property": "band gap and magnetic moments under pressure", "method": {"name": "r²SCAN, from cells of slightly less and more volume with the shape and atoms relaxed, at 0 K", "program": "dft", "known_error": "In our tests of r²SCAN on nine mostly stiff crystals without moments, the gap's dE/d ln V was on average 1.0 eV from the measured one and its dE/dP 7 meV per GPa, though a soft crystal's error per GPa can be many times that, and those tests say nothing of a magnet's slopes."}, "notes": ["The remaining notes are on the crystal's structure and ground state.", "r²SCAN can choose the wrong magnetic order, or give one to a crystal that really has none."], "caution": "Some of these results are doubtful; see the notes after them.", "structure": {"cell": {"a": 7.061, "c": 10.985}, "sites": [["Rb", "4d", 0, 0.5, 0.25], ["Cu", "2a", 0, 0, 0], ["Fe", "2b", 0, 0, 0.5], ["C", "4e", 0, 0, 0.3286], ["C", "8h", 0.3128, 0.3128, 0], ["N", "4e", 0, 0, 0.2221], ["N", "8h", 0.1961, 0.1961, 0]], "relaxed_in": "r²SCAN", "starting_structure": "a calculated one from the Materials Project"}, "values": {"gap_slope_with_pressure_meV_per_GPa": 105, "gap_slope_with_log_volume_eV": -4.69, "least_direct_gap_slope_with_log_volume_eV": -4.45, "log_moment_slope_with_log_volume": 0.04, "hydrostatic_bulk_modulus_GPa": 44.7}, "ground_state": {"method": "r²SCAN", "program": "dft", "energy_above_hull_meV_per_atom": 141, "band_gap_eV": 1.38, "magnetic_order": "ferromagnetic", "kind_of_order_is_decided_in_this_method": false}, "notes_on_the_results": {"notes": ["With 2% less and more volume (steps of 0.02 in ln V), and the shape and atoms relaxed, in the same magnetic order, the pressure changes by +0.99 and −0.80 GPa, which is a bulk modulus of 44.7 GPa. Each 1% of volume changes a by 0.14% and c by 0.72%.", "The r²SCAN gap changes by +93 meV when squeezed and by −95 meV when stretched, so dE/d ln V is −4.69 eV and dE/dP is 105.1 meV per GPa.", "The least direct gap changes by +88 meV when squeezed and by −90 meV when stretched, so its dE/d ln V is −4.45 eV and its dE/dP is 99.6 meV per GPa.", "The integral of the spin density's size, which is 0.08 μB per atom, changes by −0.08% when squeezed and by +0.09% when stretched, so d ln m/d ln V is 0.04. The net moment doesn't change.", "A small strain leads to a lower energy, so the structure may be unstable, and these results are for it with its symmetry kept.", "The remaining notes are on the crystal's structure and ground state.", "The crystal's relaxation began in space group Fm-3m with 16 atoms in the primitive cell, and didn't keep that symmetry.", "The magnetic order is undecided, since the lowest states are too close to rank with confidence.", "Without a U, the gap in r²SCAN of a compound with moments on an open d shell can be several times too narrow."]}, "run_times": {"this_property": ["r²SCAN relaxation in a fixed cell, 5 runs (32 atoms, 72 k-points, spin-polarised): from 40 s (1 step) to 65 s (4 steps) on 16 vCPUs (Intel Xeon), summing to 4.4 min.", "r²SCAN single point, 2 runs (16 atoms, spin-polarised): 53 s (128 k-points) and 55 s (144 k-points) on 4 vCPUs (Intel Xeon).", "r²SCAN single point with band energies, 3 runs (16 atoms, bands at 32 k-points, spin-polarised): from 16 s (144 k-points) to 17 s (128 k-points) on 16 vCPUs (Intel Xeon), summing to 50 s.", "Together these used 90 vCPU-minutes."]}}